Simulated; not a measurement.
{"material": "amorphous Zr₆₃Ti₂₄Al₁₃", "nominal_atomic_percent": {"Al": 13.0, "Ti": 24.0, "Zr": 63.0}, "how_its_cells_were_made": "The learned potential PET-MAD-S 1.6 cooled 6 melts of about 100 atoms (starting temperature 2100 to 2400 K) at 24 to 230 K/ps, with its pressure corrected to DFT's, to 45% of their starting temperature, and then to 300 K in a few ps. VASP, in r²SCAN at one k-point, without spin, then relaxed each glass's atoms and volume at 0 K. So fast a quench leaves more disorder than a real glass has, and the composition may really crystallise or unmix.", "cell": "Number 6 of 6. One cell's values scatter about the glass's.", "atoms_in_the_cell": {"Al": 12, "Ti": 24, "Zr": 62}, "structure": {"method": "A learned potential's quench, relaxed in r²SCAN by VASP.", "cubic_cell_side_angstrom": 12.709, "positions_angstrom": {"Al": [[9.26, 9.55, 12.39], [0.84, 6.1, 11.31], [4.6, 7.27, 0.23], [9.24, 1.66, 6.43], [8.06, 11.02, 10.45], [5.24, 0.44, 9.03], [5.71, 5.39, 1.52], [4.86, 11.53, 11.6], [9.65, 5.59, 5.38], [1.12, 4.71, 4.19], [5.64, 2.91, 0.31], [0.87, 5.24, 1.48]], "Ti": [[10.16, 0.73, 3.71], [4.17, 1.08, 4.15], [0.52, 2.66, 12.7], [4.94, 0.38, 1.45], [10.87, 10.57, 10.09], [10.34, 2.34, 0.66], [2.48, 12.6, 2.69], [7.03, 5.37, 8.38], [6.42, 9.25, 12.07], [5.0, 11.17, 3.56], [8.79, 8.68, 2.3], [3.65, 3.82, 4.93], [7.55, 12.53, 7.6], [8.37, 3.07, 11.5], [1.66, 2.05, 5.1], [3.31, 6.13, 2.77], [11.88, 5.32, 9.16], [8.21, 4.21, 1.12], [9.95, 3.92, 7.84], [4.73, 8.95, 5.65], [11.87, 10.32, 0.01], [3.43, 5.98, 10.09], [2.99, 8.91, 3.65], [1.37, 6.76, 8.54]], "Zr": [[0.81, 10.3, 2.44], [1.09, 4.11, 7.21], [5.72, 10.29, 9.02], [7.9, 1.18, 1.61], [10.4, 8.41, 4.82], [5.5, 11.5, 6.42], [9.21, 5.42, 10.34], [7.73, 8.05, 10.0], [9.65, 6.88, 7.87], [2.73, 1.46, 7.8], [7.19, 11.04, 1.34], [12.59, 12.62, 4.64], [3.14, 1.39, 11.96], [4.11, 4.45, 7.73], [7.45, 7.67, 5.91], [5.86, 8.32, 2.77], [5.42, 1.95, 6.49], [6.13, 5.52, 11.2], [2.61, 6.74, 5.83], [9.77, 0.39, 9.16], [0.72, 9.45, 5.49], [12.68, 0.26, 10.69], [2.75, 9.38, 7.88], [10.96, 7.76, 10.69], [0.47, 7.48, 3.39], [0.26, 11.4, 7.8], [8.12, 6.95, 0.23], [9.02, 3.17, 3.56], [4.78, 3.05, 10.16], [0.84, 9.22, 10.47], [5.95, 3.19, 3.31], [12.26, 6.33, 6.18], [1.62, 3.48, 10.09], [1.78, 7.95, 0.67], [11.17, 2.77, 10.36], [7.94, 10.36, 4.52], [10.9, 5.46, 2.86], [8.64, 9.88, 7.79], [4.04, 10.07, 1.17], [5.3, 6.03, 5.06], [3.78, 8.91, 10.77], [7.49, 2.55, 8.83], [1.92, 11.5, 12.59], [6.86, 0.76, 11.44], [10.28, 11.67, 6.19], [2.84, 2.87, 2.23], [3.24, 4.69, 12.58], [11.92, 8.74, 7.9], [11.42, 3.22, 5.3], [7.25, 0.53, 4.49], [5.15, 7.46, 8.09], [7.44, 4.03, 6.05], [7.86, 6.11, 3.28], [12.42, 0.17, 1.41], [11.3, 7.63, 0.97], [12.36, 2.67, 2.73], [2.65, 11.68, 5.66], [9.87, 12.47, 12.22], [12.22, 1.54, 7.61], [11.14, 4.83, 12.5], [2.73, 11.74, 9.65], [10.41, 10.79, 2.65]]}}, "density": {"method": "The volume that VASP's r²SCAN gave after the learned potential's quench.", "known_error": "Against 31 measured amorphous metals it was 3% high on average, and its root-mean-square error in a change was 9%.", "g_per_cm3": 5.77}, "resistivity": {"method": "Calculated by the Kubo–Greenwood formula, in r²SCAN without spin, by our plane-wave PAW DFT code, at 500 eV on a shifted 3×3×3 mesh. The formula's delta function is broadened to a half-width of 0.1 eV at 1/e of its height. The conductivity is averaged over the axes. The structure is VASP's relaxed one, with no thermal motion, so the temperature enters only by the Fermi function. Spin–orbit coupling, localisation beyond the cell, and a real sample's impurities, voids and surfaces are left out.", "known_error": "It narrowly missed our bar on 93 measured amorphous metals with under 40% of Mn, Fe and Co. It was about 10% low on average, and the root-mean-square error of the logarithm was 26% (32% among films), against 53% for one constant. By a split made afterwards, the 71 that are based on transition metals give 21% against 28%, with 83% of clearly different pairs in the right order, where our bar is 85%. All ten that measure over 300 µΩ cm came out at 0.4 to 0.7 of that. Only one of the 93 held nitrogen, and none was a boride or phosphide of an early transition metal.", "at_300_k_microohm_cm": 157.0, "at_other_broadenings_microohm_cm": {"0.05 eV": 162.0, "0.2 eV": 154.0, "0.4 eV": 151.0}, "notes_on_the_results": {"cautions": ["Among the checked alloys that were calculated at 100 to 200 µΩ cm, one constant did as well as this method (22%), so a small difference from another such alloy may not be real."]}}, "density_of_states": {"method": "Our sums over the same levels, in r²SCAN without spin, by our plane-wave PAW DFT code, each broadened by exp(−x²/s²) with s = 0.15 eV, and counting both spins.", "known_error": "It wasn't checked against measurements. A measured Sommerfeld coefficient is larger than the bare one, by the electrons' coupling to vibrations and spins.", "at_the_fermi_level_per_ev_and_atom": 1.1}, "run_times": ["r²SCAN ground state and Kubo–Greenwood sums in our DFT code (98 atoms): 302 s on 16 vCPUs (AMD EPYC)."]}